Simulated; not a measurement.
{"material": "MoIr₃ on AlN(000-1)", "family": "contacts to nitride semiconductors", "design": {"semiconductor": "AlN", "face": "(000-1)", "contact": "MoIr3"}, "name": "MoIr₃ on AlN(000-1)", "semiconductor": "AlN", "semiconductor_face": "(000-1)", "contact": "MoIr3", "contact_structure": "relaxed from COD 1523680", "contact_space_group": "P6_3/mmc", "spin": "none, so any magnetic order is left out", "terminating_element": null, "segregated_element": null, "method": "Periodic cells of alternating semiconductor and contact, each with two interfaces and its own orientation of the contact, which takes the strain. The learned potential PET-MAD chose each cell's endings and arrangement. Our DFT code then relaxed all but the semiconductor's middle in r²SCAN (PAW, 480 eV). A barrier joins r²SCAN's Fermi level to the bulk's HSE06 band edges through the electrostatic potential in that middle, with spin–orbit coupling in the valence edge. It is the named face's, and the interface energy is the mean of that face's and the opposite one's. The interface energy is against the bulk semiconductor and the strained contact, whose strain energy is the learned potential's, at the chemical potentials given, which are in the middle of any range that is left free, and against the pure element for any added atoms. That with no reservoir has each cell at the potentials that favour it least, of those that the two crystals allow. A relaxation has settled once its forces are under 0.12 eV/Å and the next step promises under 0.03 eV, or once they are under 0.35 eV/Å and two steps have gained under 0.03 eV.", "check_against_measurements": {"summary": "This method failed its comparison with measurements on such contacts. Against published electron barriers of 13 contacts on GaN and AlN, it was 1.16 eV off (root mean square), though studies of n-type and p-type layers differ by more than that among themselves. Within one study, the difference between two contacts was 1.00 eV off, which is worse than the 0.42 eV of predicting none. AlGaN₂, BN, most compounds and interface energies are unchecked. That comparison came before the search was made to favour stoichiometric faces, and a rerun of most of its cases was still worse than predicting none. The calculated gaps of GaN and AlN are 3.15 and 5.61 eV, against a measured 3.43 (Liu et al., MRS Proceedings) and 6.02 (Physical Review B 82, 075208, 2010). So these values are this method's, and aren't known to be a real contact's.", "properties": {}}, "notes": ["with one cell, the barrier is that of the arrangement found, and another search could give a different one", "on this polar face the barrier is rough, as the potential's slope in the semiconductor's middle is followed in a straight line to the face", "every interface is clean and at 0 K; the search lets the outer 3 to 4 Å of each crystal mix, which for a reactive metal can take up most or all of the contact, as that may be only 11 Å thick", "the search is short and can miss the lowest arrangement, and the barriers have no image lowering or band bending", "the k-mesh is shifted to leave out the zone's centre, so states at a band's very edge aren't sampled; a negative barrier means that the Fermi level lies in the band, and its size is rough", "VASP supplied the band edges' small steps from the k-mesh to the true extrema, and the spin–orbit shift", "in choosing the cells, any more or less N than a stoichiometric face has was priced at whichever end of the semiconductor's range of chemical potentials favours it least", "the search could add or remove outer atoms, so the element that meets the contact needn't be the one that usually ends this face"], "electron_barrier_eV": 2.47, "hole_barrier_eV": 3.13, "hse06_band_gap_eV": 5.61, "interface_energy_J_per_m2": 2.59, "interface_energy_with_no_reservoir_J_per_m2": 2.59, "values_are": "means over the cells", "cells_without_a_result": 0, "barrier_standard_error_eV": 0.27, "barrier_standard_error_is": "from the 0.27 eV by which such a contact's cells usually scatter", "chemical_potentials_against_the_elements_eV": {"Al": -1.63, "N": -1.63, "Mo": -0.72, "Ir": -0.24}, "cells": [{"contact_face": "(0001)", "contact_strains_percent": [-2.2, -2.2], "area_angstrom2": 25.1, "formula": "Al27Ir18Mo6N27", "electron_barrier_eV": 2.47, "hole_barrier_eV": 3.13, "interface_energy_J_per_m2": 2.59, "rough_electron_barrier_at_the_opposite_face_eV": 3.24, "k_mesh": [6, 6, 1], "largest_force_eV_per_angstrom": 0.058, "relaxation_settled": true, "thickest_mixed_layer_angstrom": 0.0, "contact_atoms": 24, "contact_atoms_over_3.6_angstrom_from_the_semiconductors": 16, "structure_from_the_learned_potential": {"lattice_angstrom": [[4.659, 2.69, 0.0], [-4.659, 2.69, 0.0], [1.542, 0.916, 36.098]], "species": ["Mo", "Ir", "Ir", "Ir", "Mo", "Ir", "Ir", "Ir", "Al", "Al", "Al", "N", "N", "N", "Al", "Al", "Al", "N", "N", "N", "Al", "Al", "Al", "N", "N", "N", "Al", "Al", "Al", "N", "N", "N", "Al", "Al", "Al", "N", "N", "N", "Al", "Al", "Al", "N", "N", "N", "Al", "Al", "Al", "N", "N", "N", "Al", "Al", "Al", "N", "N", "N", "Al", "Al", "Al", "N", "N", "N", "Mo", "Ir", "Ir", "Ir", "Ir", "Ir", "Ir", "Mo", "Mo", "Ir", "Ir", "Ir", "Ir", "Mo", "Ir", "Ir"], "cartesian_positions_angstrom": [[3.118, 3.565, -14.922], [0.793, 2.222, -14.95], [0.784, 4.912, -14.95], [-1.545, 3.559, -14.948], [-3.096, 3.568, -12.771], [1.572, 3.562, -12.743], [-0.766, 4.922, -12.741], [-0.775, 2.216, -12.739], [4.61, 2.681, -10.297], [1.568, 2.735, -10.294], [-1.519, 2.653, -10.295], [1.553, 0.895, -9.773], [-0.0, 3.587, -9.644], [3.106, 3.586, -9.607], [1.552, 0.896, -7.788], [0.0, 3.587, -7.747], [-1.553, 0.897, -7.73], [1.549, 2.676, -7.177], [-1.562, 2.699, -7.176], [-4.647, 2.693, -7.176], [-1.557, 2.694, -5.269], [0.006, 0.001, -5.269], [1.552, 2.684, -5.269], [1.553, 0.896, -4.676], [-1.553, 0.896, -4.689], [-0.0, 3.586, -4.685], [1.553, 0.897, -2.781], [-1.553, 0.897, -2.781], [0.0, 3.586, -2.781], [-1.553, 2.69, -2.193], [0.0, 0.0, -2.193], [1.553, 2.69, -2.193], [-1.553, 2.69, -0.294], [0.0, 0.0, -0.294], [1.553, 2.69, -0.294], [1.553, 0.897, 0.294], [-1.553, 0.897, 0.294], [0.0, 3.586, 0.294], [1.553, 0.897, 2.193], [-1.553, 0.897, 2.193], [0.0, 3.586, 2.193], [-1.553, 2.69, 2.781], [0.0, 0.0, 2.781], [1.553, 2.69, 2.781], [-1.553, 2.69, 4.672], [0.001, -0.001, 4.672], [1.555, 2.691, 4.672], [1.551, 0.898, 5.283], [-1.551, 0.897, 5.283], [-0.0, 3.583, 5.284], [0.0, 3.583, 7.165], [1.55, 0.899, 7.165], [-1.55, 0.899, 7.165], [1.56, 2.694, 7.787], [0.001, 5.371, 7.787], [-1.56, 2.693, 7.788], [1.602, 2.719, 9.663], [0.003, 5.322, 9.663], [-1.601, 2.714, 9.665], [-0.006, 3.525, 10.255], [1.504, 0.93, 10.258], [-1.495, 0.919, 10.258], [0.007, 1.787, 11.932], [2.409, 3.169, 12.322], [-2.397, 3.184, 12.322], [-0.006, 4.392, 12.323], [0.735, 0.43, 14.453], [0.815, 3.101, 14.453], [-1.54, 1.835, 14.455], [-1.55, 4.481, 14.484], [0.002, 1.79, 16.688], [2.334, 3.147, 16.69], [0.01, 4.471, 16.689], [-2.34, 3.13, 16.69], [0.781, 3.136, 18.92], [-1.551, 4.481, 18.897], [-3.882, 3.132, 18.921], [-1.556, 1.795, 18.922]]}, "structure_relaxed_in_r2scan": {"lattice_angstrom": [[4.659, 2.69, 0.0], [-4.659, 2.69, 0.0], [1.532, 0.892, 36.03]], "species": ["Mo", "Ir", "Ir", "Ir", "Mo", "Ir", "Ir", "Ir", "Al", "Al", "Al", "N", "N", "N", "Al", "Al", "Al", "N", "N", "N", "Al", "Al", "Al", "N", "N", "N", "Al", "Al", "Al", "N", "N", "N", "Al", "Al", "Al", "N", "N", "N", "Al", "Al", "Al", "N", "N", "N", "Al", "Al", "Al", "N", "N", "N", "Al", "Al", "Al", "N", "N", "N", "Al", "Al", "Al", "N", "N", "N", "Mo", "Ir", "Ir", "Ir", "Ir", "Ir", "Ir", "Mo", "Mo", "Ir", "Ir", "Ir", "Ir", "Mo", "Ir", "Ir"], "cartesian_positions_angstrom": [[3.12, 3.584, -14.854], [0.785, 2.235, -14.955], [0.79, 4.929, -14.955], [-1.538, 3.584, -14.946], [-3.102, 3.576, -12.714], [1.565, 3.551, -12.748], [-0.745, 4.947, -12.745], [-0.796, 2.254, -12.741], [4.595, 2.666, -10.287], [1.563, 2.753, -10.29], [-1.5, 2.647, -10.288], [1.553, 0.894, -9.794], [0.002, 3.586, -9.618], [3.104, 3.586, -9.593], [1.553, 0.895, -7.811], [0.0, 3.585, -7.745], [-1.554, 0.895, -7.732], [1.551, 2.672, -7.168], [-1.566, 2.699, -7.169], [-4.644, 2.695, -7.169], [-1.559, 2.694, -5.271], [0.008, 0.002, -5.271], [1.552, 2.681, -5.271], [1.553, 0.896, -4.669], [-1.553, 0.896, -4.685], [0.0, 3.586, -4.682], [1.553, 0.897, -2.781], [-1.553, 0.897, -2.781], [0.0, 3.586, -2.781], [-1.553, 2.69, -2.193], [0.0, 0.0, -2.193], [1.553, 2.69, -2.193], [-1.553, 2.69, -0.294], [0.0, 0.0, -0.294], [1.553, 2.69, -0.294], [1.553, 0.897, 0.294], [-1.553, 0.897, 0.294], [0.0, 3.586, 0.294], [1.553, 0.897, 2.193], [-1.553, 0.897, 2.193], [0.0, 3.586, 2.193], [-1.553, 2.69, 2.781], [0.0, 0.0, 2.781], [1.553, 2.69, 2.781], [-1.552, 2.69, 4.678], [0.001, 0.0, 4.679], [1.553, 2.69, 4.678], [1.554, 0.897, 5.271], [-1.552, 0.897, 5.272], [0.0, 3.587, 5.272], [0.0, 3.587, 7.17], [1.555, 0.898, 7.169], [-1.552, 0.897, 7.17], [1.553, 2.691, 7.763], [0.003, 5.382, 7.762], [-1.552, 2.689, 7.764], [1.574, 2.705, 9.664], [0.003, 5.356, 9.663], [-1.574, 2.701, 9.667], [-0.005, 3.572, 10.215], [1.542, 0.912, 10.218], [-1.533, 0.899, 10.217], [0.002, 1.785, 12.173], [2.403, 3.169, 12.28], [-2.39, 3.182, 12.284], [-0.008, 4.399, 12.278], [0.741, 0.435, 14.401], [0.804, 3.109, 14.403], [-1.555, 1.819, 14.41], [-1.556, 4.479, 14.429], [0.004, 1.786, 16.653], [2.326, 3.141, 16.656], [0.003, 4.469, 16.665], [-2.344, 3.136, 16.657], [0.777, 3.137, 18.878], [-1.564, 4.475, 18.888], [-3.885, 3.124, 18.879], [-1.569, 1.786, 18.864]]}}], "run_times": ["structure search with the learned potential PET-MAD, 2 runs (78 to 154 atoms): 485 to 766 s each on 16 vCPUs (AMD EPYC).", "r²SCAN relaxation in our DFT code (78 atoms): 193 s on 16 vCPUs (Intel Xeon).", "r²SCAN single point in our DFT code (78 atoms): 247 s on 16 vCPUs (Intel Xeon)."]}